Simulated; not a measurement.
{"formula": "YCo2Zn9", "space_group": "I4_1/amd", "property": "Bader charges", "method": {"name": "r²SCAN, with Bader's analysis of the density", "program": "our DFT code", "known_error": "In our tests on over 100 crystals, our DFT code's and VASP's mean charges of an element differed by 0.01 e in the median, and by about 0.3 e at most, in perchlorates, where our DFT code's match a calculation with all the electrons."}, "notes": ["Sites are numbered by element in the order of the structure's list, and are given only where an element's atoms differ by 0.05 e or more.", "A Bader charge is not an oxidation state: in a salt it's usually smaller, and in an alloy it also counts how the atoms share the space.", "Our own script averages the atoms' charges, and gives any maximum of the density on a bond between two like atoms of a non-metal or metalloid to those atoms.", "Electrons between the atoms, as in an electride, count as an atom's unless the density has a maximum there.", "The remaining notes are on the crystal's structure and ground state.", "r²SCAN puts the magnetic metals Cr, Fe and Co too low in energy beside many of their compounds, so one that has been made can seem unstable, most of all where that element is among its competing phases.", "r²SCAN can give a metal moments that are too large, or that the real one lacks, and can choose the wrong order."], "structure": {"origin_choice": 2, "cell": {"a": 10.292, "c": 6.663}, "sites": [["Y", "4a", 0, 0.75, 0.125], ["Co", "8d", 0, 0, 0.5], ["Zn", "4b", 0, 0.25, 0.375], ["Zn", "32i", 0.1217, 0.0447, 0.1856]], "relaxed_in": "r²SCAN", "starting_structure": "a calculated one from the Alexandria database"}, "values": {"mean_charges_e": {"Y": 1.69, "Co": -0.27, "Zn": -0.13}, "charges_of_unlike_sites_e": {"Zn1": 0.04, "Zn2": -0.15}, "mean_basin_volumes_Å3": {"Y": 16.6, "Co": 13.8, "Zn": 14.7}}, "ground_state": {"method": "r²SCAN", "program": "our DFT code", "energy_above_hull_meV_per_atom": 54, "magnetic_order": "antiferromagnetic"}, "run_times": {"this_property": ["Our DFT code, r²SCAN single point with Bader charges (24 atoms, 256 k-points, spin-polarised): 3.4 min on 16 vCPUs (Intel Xeon)."]}}